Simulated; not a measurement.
{"formula": "Zr4Rh3Au", "space_group": "Imm2", "property": "optical response and colour of a metal", "method": {"name": "r²SCAN", "program": "dft", "known_error": "In our tests on 21 metals, its reflectance near 633 nm missed the measured one by 4 percentage points in the median, but by 19 to 28 in copper, TiN and AuAl₂, and in an earlier test by 38 in VN."}, "notes": ["The spectrum is that of independent particles, without local fields or spin–orbit coupling. The free electrons' damping isn't calculated, but taken as 0.1 eV. The transitions between bands are smeared by 0.1 eV, and their lifetimes, which would smooth peaks and dips, are left out.", "A reflectance is a flat surface's at normal incidence, and the colour is that of its mirror reflection in daylight. They and ε are means over polarisations. The film is free-standing and has that mean ε, and the sunlight is AM1.5G. The sphere is far smaller than the wavelength, and a value for a range is a mean over photon energy.", "The lowest plasmon is taken as the first energy at which ε₁ rises through zero with an ε₂ under 2, or under 5 if that zero is sharp. The strongest peak of energy loss can lie far higher. Over 8 eV ε₁ often grazes zero, so the plasmon can be many eV wide, and another zero could have counted. Its energy hasn't been tested against measurement."], "structure": {"cell": {"a": 3.347, "b": 8.673, "c": 10.304}, "sites": [["Zr", "2a", 0, 0, 0], ["Zr", "2b", 0, 0.5, 0.0115], ["Zr", "4d", 0, 0.2614, 0.2896], ["Rh", "2a", 0, 0, 0.7377], ["Rh", "4d", 0, 0.2507, 0.5513], ["Au", "2b", 0, 0.5, 0.7346]], "relaxed_in": "r²SCAN", "starting_structure": "a guess, made by putting other elements into another crystal's structure, and relaxing or resizing it with learned potentials"}, "values": {"unscreened_plasma_energy_of_free_electrons_eV": 3.74, "least_unscreened_plasma_energy_over_polarisations_eV": 3.08, "polarisation_of_plasmon_and_onset": "along a", "lowest_plasmon_eV": 12.51, "interband_onset_eV": null, "reflectance_percent": {"450 nm": 48, "550 nm": 53, "633 nm": 55, "650 nm": 55}, "permittivity_at_633_nm": {"ε1": 1.2, "ε2": 22}, "interband_ε2": {"0.5 eV": 84, "0.75 eV": 47, "1 eV": 31, "1.25 eV": 27, "1.5 eV": 24, "2 eV": 21, "3 eV": 16, "5 eV": 10}, "colour_CIELAB": {"L*": 78, "a*": 0, "b*": 5, "C*": 5}, "sunlight_absorbed_by_an_opaque_piece_percent": 43, "daylight_through_a_10_nm_film_percent": 23, "width_of_hyperbolic_range_eV": 0.0, "absorption_of_a_small_sphere_in_water_um2_per_um3": {"400 to 700 nm": 13, "700 to 1350 nm": 5.1}, "mean_interband_ε2_from_800_to_2500_nm": 39}, "ground_state": {"method": "r²SCAN", "program": "dft", "energy_above_hull_meV_per_atom": 0, "magnetic_order": "none"}, "notes_on_the_results": {"notes": ["The free electrons' plasma energy is 3.74 eV (4.2 along a, 3.9 along b and 3.1 along c). The plasmon is given for light polarised along a, where the crystal conducts best. That polarisation's ε₁ first rises through zero at 2.62 eV, but with an ε₂ of 13 that is too damped to count as a plasmon. The lowest zero that is sharp, or has little loss, is the plasmon at 12.51 eV.", "For light polarised along a, the ε₂ of the transitions between bands is already over 1 at 0.3 eV, the lowest energy that is looked at, so no onset is given. A clear window, in which it stays under 1 just above the plasmon, is looked for only where the plasmon lies under 5 eV.", "At 633 nm, by axis, ε is −6.3 + 24i along a, 7.5 + 20i along b and 2.5 + 23i along c. Depending on the polarisation, it reflects 62% along a, 49% along b and 54% along c, a contrast of 12 points by the unrounded values.", "The absorption of a small sphere of it in water has no strong, clear peak between 0.5 and 5 eV, but rises to 53 μm² per μm³ by 5 eV. The sphere's plasmon needs ε₁ near −3.5 and a small ε₂.", "From 1.02 eV to 2.62 eV, ε₁ is negative for one polarisation and positive for another, and that is the widest of several such stretches. But to count as hyperbolic it has to be larger in size than ε₂ in both, and no such range is 0.05 eV wide. Within that stretch it comes nearest at 2.07 eV, where ε is −7.0 + 20i along a, 7.2 + 21i along b and 2.6 + 21i along c."]}, "run_times": {"this_property": ["r²SCAN single point with independent-particle optics (8 atoms, 432 k-points, 216-point k-mesh for the optics, 140 bands, k·p interpolation between the k-points): 1.9 min on 4 vCPUs (AMD EPYC)."]}}